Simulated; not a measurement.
{"formula": "Mn7CrO16", "space_group": "P2/m", "property": "a calculation that gave no result", "of": {"calculation": "magnetocrystalline anisotropy", "settings": {"functional": "r2SCAN", "self-consistent": false}}, "method": {"name": "magnetocrystalline anisotropy, for the crystal as relaxed in r²SCAN+U (U = 1.7 eV on Mn and 1 eV on Cr)", "program": "dft"}, "notes": ["The remaining notes are on the crystal's structure and ground state.", "In our tests on oxides, the gap in r²SCAN with a U missed measured ones by 0.5 eV on average, and was about as often too wide as too narrow.", "r²SCAN+U can choose the wrong magnetic order, or give one to a crystal that really has none."], "structure": {"cell": {"a": 5.719, "b": 5.713, "c": 8.088, "beta": 90.11}, "sites": [["Mn", "1a", 0, 0, 0], ["Mn", "1d", 0.5, 0, 0], ["Mn", "1f", 0, 0.5, 0.5], ["Mn", "4o", 0.2496, 0.2496, 0.7507], ["Cr", "1h", 0.5, 0.5, 0.5], ["O", "2m", 0.0283, 0, 0.765], ["O", "2m", 0.47, 0, 0.7651], ["O", "2n", 0.0289, 0.5, 0.7353], ["O", "2n", 0.4683, 0.5, 0.7365], ["O", "4o", 0.2488, 0.2794, 0.5161], ["O", "4o", 0.2499, 0.2207, 0.9859]], "relaxed_in": "r²SCAN+U (U = 1.7 eV on Mn and 1 eV on Cr)", "starting_structure": "a calculated one from the Materials Project"}, "ground_state": {"method": "r²SCAN+U", "program": "dft", "energy_above_hull_meV_per_atom": 93, "magnetic_order": "ferromagnetic"}, "notes_on_the_results": {"notes": ["The anisotropy is not settled, since the spins' response to spin–orbit coupling comes out unstable. An unstable response may be the method's fault, or the calculated collinear order may be no minimum."]}, "run_times": {"this_calculation": ["r²SCAN single point with force-theorem magnetic anisotropy, stopped by an error, 3 runs (24 atoms, 75 k-points, spin-polarised): 59 s to 2.5 min each on 16 vCPUs (AMD EPYC), summing to 4.5 min."]}}